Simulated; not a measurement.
{"formula": "Mg6CoIn2", "space_group": "P-62m", "property": "plasma frequency and Fermi velocity", "method": {"name": "r²SCAN", "program": "The DFT code and BoltzTraP2 26.3.1", "known_error": "In our tests on 28 metals, its plasma frequencies missed the measured ones by 13% in the median and were mostly too high, most of all in the magnets Fe and FeSn, at 1.7 and 2.6 times the measured."}, "notes": ["BoltzTraP2 interpolated the bands from 5064 irreducible k-points. The sums over the Fermi surface are at 300 K, without spin–orbit coupling, averaged over magnetic domains. The plasma frequency is Drude's, unscreened. All electrons are taken to have one mean free path λ, which isn't calculated. Correlations that make electrons heavier are left out.", "These are the figures of the magnetic order that is given, and can change much with that order.", "The remaining notes are on the crystal's structure and ground state.", "r²SCAN puts the magnetic metals Cr, Fe and Co too low in energy beside many of their compounds, so one that has been made can seem unstable, most of all where that element is among its competing phases.", "r²SCAN can give a metal moments that are too large, or that the real one lacks, and can choose the wrong order."], "values": {"plasma_frequency_eV": 3.93, "rms_fermi_velocity_1e5_m_per_s": 5.86, "resistivity_times_mean_free_path_1e-16_ohm_m2": 20.3, "lowest_plasma_frequency_eV": 3.79, "highest_plasma_frequency_eV": 4.18, "resistivity_times_mean_free_path_along_best_axis_1e-16_ohm_m2": 18.7, "resistivity_times_mean_free_path_along_worst_axis_1e-16_ohm_m2": 21.3}, "structure": {"cell": {"a": 8.095, "c": 3.281}, "sites": [["Mg", "3f", 0.3577, 0, 0], ["Mg", "3g", 0.7451, 0, 0.5], ["Co", "1a", 0, 0, 0], ["In", "2d", "1/3", "2/3", 0.5]], "relaxed_in": "r²SCAN", "starting_structure": "a guess, made by putting other elements into a known structure and scaling its cell"}, "ground_state": {"method": "r²SCAN", "program": "dft", "energy_above_hull_meV_per_atom": 74, "magnetic_order": "antiferromagnetic"}, "notes_on_the_results": {"notes": ["The plasma frequency is 3.79 eV in the ab plane and 4.18 along c, with a root mean square of 3.93. On their own k-mesh, these sums have 0.36 states per eV and atom at the Fermi level.", "The resistivity times λ is 21.3 × 10⁻¹⁶ Ω m² in the ab plane and 18.7 along c, with a harmonic mean of 20.3."]}, "run_times": {"this_property": ["r²SCAN single point with band energies, 19 runs (18 atoms, 240 k-points, spin-polarised): from 43 s (bands at 48 k-points) to 3.7 min (bands at 723 k-points) on 16 vCPUs (AMD EPYC), summing to 47 min.", "BoltzTraP2, band interpolation and Boltzmann transport, 5 runs (18 atoms, 18 bands): from 7 s (48 irreducible k-points) to 27 s (1,797 irreducible k-points) on 4 vCPUs (AMD EPYC), summing to 63 s.", "BoltzTraP2, band interpolation and Boltzmann transport (18 atoms, 18 bands, 5,064 irreducible k-points): 2.6 min on 32 vCPUs (AMD EPYC).", "Together these used 14 vCPU-hours."]}}